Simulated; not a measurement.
{"formula": "Ca3Rh2Si4", "space_group": "C2/m", "property": "Bader charges", "method": {"name": "r²SCAN, with Bader's analysis of the density", "program": "our DFT code", "known_error": "In our tests on over 100 crystals, our DFT code's and VASP's mean charges of an element differed by 0.01 e in the median, and by about 0.3 e at most, in perchlorates, where our DFT code's match a calculation with all the electrons."}, "notes": ["Sites are numbered by element in the order of the structure's list, and are given only where an element's atoms differ by 0.05 e or more.", "A Bader charge is not an oxidation state: in a salt it's usually smaller, and in an alloy it also counts how the atoms share the space.", "Our own script averages the atoms' charges, and gives any maximum of the density on a bond between two like atoms of a non-metal or metalloid to those atoms.", "Electrons between the atoms, as in an electride, count as an atom's unless the density has a maximum there."], "values": {"mean_charges_e": {"Ca": 1.36, "Rh": -1.35, "Si": -0.34}, "charges_of_unlike_sites_e": {"Si1": 0.02, "Si2": -0.7}, "mean_basin_volumes_Å3": {"Ca": 13.7, "Rh": 23.4, "Si": 22.1}}, "structure": {"cell": {"a": 11.163, "b": 4.081, "c": 8.089, "beta": 107.06}, "sites": [["Ca", "2a", 0, 0, 0], ["Ca", "4i", 0.393, 0, 0.3083], ["Rh", "4i", 0.3057, 0, 0.6406], ["Si", "4i", 0.1113, 0, 0.4087], ["Si", "4i", 0.2708, 0, 0.9211]], "relaxed_in": "r²SCAN", "starting_structure": "a calculated one from the Alexandria database"}, "ground_state": {"method": "r²SCAN", "program": "our DFT code", "energy_above_hull_meV_per_atom": 88, "magnetic_order": "none"}, "run_times": {"this_property": ["Our DFT code, r²SCAN single point with Bader charges (9 atoms, 576 k-points): 19 s on 16 vCPUs (Intel Xeon)."]}}